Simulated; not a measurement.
{"formula": "Ba4Bi3FeO12", "space_group": "Im-3m", "property": "orbital make-up of the electronic states", "method": {"name": "r²SCAN+U (U = 2.5 eV on Fe), with Löwdin's projections of the states", "program": "our DFT code", "known_error": "In our tests on eleven compounds of Cr to Ni, VASP's U, which acts on other orbitals than our DFT code's, gave the d states 1 to 9 points more of the valence edge, in one made the lowest empty state another band's, and moved the d states' centre up by up to 0.4 eV and the anion's p down by up to 0.6 in the five where those were compared, while another choice of orbitals often changes a share by 10 to 60% of itself."}, "notes": ["Our DFT code projects the states on free atoms' orbitals, made orthogonal by Löwdin's method, and our own script averages over energy, so counts and shares are approximate.", "A shell's centre is the mean energy of the middle 80% of its filled states, over all its element's atoms, and its marks are the means around their 10% and 90% points. Its count includes its share of the bonds, so a formally empty shell has one too.", "What a shell has below the lowest energy that is counted, as in the 2s bands of N, O and F, is left out, so its count can be short.", "Energies are from the Fermi level, and states are counted down to −12 eV, or −17 for Ba 5p and Bi 6s. A shell may have gaps between its marks, so its centre is a mean and needn't be a level. Weight in a distant band can pull a mark far out, and the centre too.", "The U lowers the filled states of the shell that it acts on and raises the empty ones, so these figures depend on its size.", "Densities of states are of both spins, and are converged to about 5%, except beside narrow peaks and in dips. Those at the Fermi level are averaged over about 0.1 eV, so beside a steep edge they take in its tail.", "The rest of the states lies in shells that aren't named, such as most elements' outer s, or in no orbital, as between the atoms. Most metals' empty p shells aren't projected on, so their neighbours' counts and shares take in part of that weight.", "The empty d shell of Ba is projected on for the shares, and not for the counts.", "The d shell of Ba is wide enough to take in part of the neighbours' states, so its weight at the Fermi level can be too high.", "These states are calculated without spin–orbit coupling, which would split Ba 5p and Bi 6p.", "The remaining notes are on the crystal's structure and ground state.", "r²SCAN+U can choose the wrong magnetic order, or give one to a crystal that really has none."], "caution": "The crystal's structure or ground state is in some doubt; see the notes after the results.", "values": {"filled_shells": {"Ba 5p": {"electrons_per_atom": 5.9, "centre_eV": -12.1, "lower_mark_eV": -12.3, "upper_mark_eV": -11.7}, "Bi 6s": {"electrons_per_atom": 1.2, "centre_eV": -9.09, "lower_mark_eV": -11.5, "upper_mark_eV": -1.2}, "Bi 6p": {"electrons_per_atom": 1.1, "centre_eV": -5.22, "lower_mark_eV": -7.3, "upper_mark_eV": -2.7}, "Fe 3d": {"electrons_per_atom": 5.7, "centre_eV": -6.34, "lower_mark_eV": -7.1, "upper_mark_eV": -2.5}, "O 2p": {"electrons_per_atom": 5.1, "centre_eV": -3.01, "lower_mark_eV": -5.9, "upper_mark_eV": -1.6}}, "states_at_the_fermi_level_per_eV_per_atom": 0.11, "mean_states_per_eV_per_atom_in_ranges_from_the_fermi_level": {"−1.5 to 0 eV": 0.17, "−0.3 to 0 eV": 0.12, "0 to 0.3 eV": 0.083, "0 to 1.5 eV": 0.079}, "shares_at_the_fermi_level_percent": {"O 2p": 56, "Bi 6s": 24, "Fe 3d": 8, "Bi 6p": 5, "the rest": 7}, "states_at_the_fermi_level_per_eV_per_atom_of_its_element": {"Ba 5d": 0.002, "Bi 6s": 0.18, "Bi 6p": 0.035, "Fe 3d": 0.19, "O 2p": 0.1}}, "structure": {"cell": {"a": 8.511}, "sites": [["Ba", "8c", 0.25, 0.25, 0.25], ["Bi", "6b", 0, 0.5, 0.5], ["Fe", "2a", 0, 0, 0], ["O", "12d", 0.25, 0, 0.5], ["O", "12e", 0.2424, 0, 0]], "relaxed_in": "r²SCAN+U (U = 2.5 eV on Fe)", "starting_structure": "a calculated one from the Alexandria database"}, "ground_state": {"method": "r²SCAN+U", "program": "our DFT code", "energy_above_hull_meV_per_atom": 31, "magnetic_order": "ferromagnetic"}, "notes_on_the_results": {"notes": ["Within 1.5 eV of the Fermi level the density of states, per eV and atom and averaged over about 0.1 eV, is highest (1.06) at the lower end of that range. Within 1.5 eV of the Fermi level it is lowest (0.042) at −0.95 eV.", "The remaining notes are on the crystal's structure and ground state.", "The electrons with a U may settle in several states, and this is the lowest that a search found in this cell.", "The crystal comes out as a metal with its U, which suits insulators: a U favours moments, and an order of charges or orbitals that would open a gap can be missed.", "Spin–orbit coupling takes the ground state's density of states at the Fermi level from 0.11 to 0.06 per eV per atom."]}, "run_times": {"this_property": ["Our DFT code, r²SCAN+U single point with density of states, 4 runs (20 atoms, 11×11×11 k-mesh for the density of states, spin-polarised): from 34 s (6×6×6 k-mesh) to 60 s (9×9×9 k-mesh) on 16 vCPUs (AMD EPYC), summing to 3.0 min.", "Of these, the runs added for the analysis of the shells (methods run: r²SCAN+U) used 24 vCPU-minutes.", "Of these, the runs added for the analysis of the Fermi level (methods run: r²SCAN+U) used 25 vCPU-minutes.", "A calculation may also rest on runs that weren't added for it."]}}